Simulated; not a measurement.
{"formula": "La2C2Se", "space_group": "C2/c", "property": "optical response and colour of a metal", "method": {"name": "r²SCAN", "program": "dft", "known_error": "In our tests on 21 metals, its reflectance near 633 nm missed the measured one by 4 percentage points in the median, but by 19 to 28 in copper, TiN and AuAl₂, and in an earlier test by 38 in VN."}, "notes": ["The spectrum is that of independent particles, without local fields or spin–orbit coupling. The free electrons' damping isn't calculated, but taken as 0.1 eV. The transitions between bands are smeared by 0.1 eV, and their lifetimes, which would smooth peaks and dips, are left out.", "A reflectance is a flat surface's at normal incidence, and the colour is that of its mirror reflection in daylight. They and ε are means over polarisations. The film is free-standing and has that mean ε, and the sunlight is AM1.5G. The sphere is far smaller than the wavelength, and a value for a range is a mean over photon energy. The dip is the lowest clear local minimum from 390 to 750 nm, and its place is only rough.", "r²SCAN misplaces the f levels of La, so the transitions from or to them are unreliable.", "The lowest plasmon is taken as the first energy at which ε₁ rises through zero with an ε₂ under 2, or under 5 if that zero is sharp. The strongest peak of energy loss can lie far higher."], "values": {"unscreened_plasma_energy_of_free_electrons_eV": 1.85, "least_unscreened_plasma_energy_over_polarisations_eV": 0.84, "polarisation_of_plasmon_and_onset": "in the direction in which the crystal conducts best", "lowest_plasmon_eV": 2.31, "interband_onset_eV": null, "width_of_clear_window_above_plasmon_eV": 0.0, "reflectance_percent": {"450 nm": 15, "550 nm": 33, "633 nm": 56, "650 nm": 57}, "permittivity_at_633_nm": {"ε1": -2.4, "ε2": 8.7}, "dip_in_reflectance": {"wavelength_nm": 480, "reflectance_percent": 13}, "interband_ε2": {"0.5 eV": 61, "0.75 eV": 14, "1 eV": 11, "1.25 eV": 11, "1.5 eV": 12, "2 eV": 7.7, "3 eV": 3.3, "5 eV": 5.6}, "plasmonic_quality_−ε1/ε2_at_633_nm": 0.27, "colour_CIELAB": {"L*": 66, "a*": 19, "b*": 34, "C*": 39}, "sunlight_absorbed_by_an_opaque_piece_percent": 54, "daylight_through_a_10_nm_film_percent": 64, "width_of_hyperbolic_range_eV": 0.93, "absorption_of_a_small_sphere_in_water_um2_per_um3": {"400 to 700 nm": 27, "700 to 1350 nm": 7.5}, "mean_interband_ε2_from_800_to_2500_nm": 16}, "structure": {"cell": {"a": 14.47, "b": 4.287, "c": 7.23, "beta": 102.14}, "sites": [["La", "8f", 0.1402, 0.2015, 0.1415], ["C", "8f", 0.2283, 0.3672, 0.5297], ["Se", "4e", 0, 0.712, 0.25]], "relaxed_in": "r²SCAN", "starting_structure": "a calculated one from the Alexandria database"}, "ground_state": {"method": "r²SCAN", "program": "dft", "energy_above_hull_meV_per_atom": 0, "magnetic_order": "none"}, "notes_on_the_results": {"notes": ["The free electrons' plasma energy is 1.85 eV (2.5 along b, 1.8 at 16° from c and 0.8 at 28° from a). The plasmon is given for light polarised in the direction in which the crystal conducts best. That polarisation's ε₁ first rises through zero at 0.17 eV, but with an ε₂ of 230 that is too damped to count as a plasmon. The lowest zero that is sharp, or has little loss, is the plasmon at 2.31 eV.", "Up to 8 eV, the mean ε₂ of the transitions between bands has a local peak of 7.1 at 6.3 eV. For light polarised in the direction in which the crystal conducts best, the ε₂ of the transitions between bands is already over 1 at 0.3 eV, the lowest energy that is looked at, so no onset is given. It is over 1 at the plasmon, so no clear window, in which it would stay under 1, opens there.", "At 633 nm, by axis, ε is −3.6 + 1.7i along b, −2.5 + 7.0i at 31° from c and −0.99 + 17i at 18° from a. Depending on the polarisation, the reflectance runs from 45 to 71%, a contrast of 26 points.", "Between 0.5 and 5 eV, a small sphere of it in water absorbs with its most prominent peak at 1.99 eV, where its cross-section for each volume is 59 μm² per μm³ and ε is −3.2 + 1.6i for the polarisation that absorbs most. The sphere's plasmon needs ε₁ near −3.5 and a small ε₂.", "From 0.60 eV to 1.53 eV the crystal is hyperbolic: ε₁ is negative for one polarisation and positive for another, and in both larger in size than ε₂. The loss matters least at 1.20 eV, where ε is −18 + 7.6i along b and 17 + 4.1i at 24° from a. Its lower end is set by the negative ε₁, and just beyond it ε is −80 + 84i along b. Its upper end is set by the positive ε₁, and just beyond it ε is 20 + 20i nearly perpendicular to the bc plane."]}, "run_times": {"this_property": ["r²SCAN single point with independent-particle optics (10 atoms, 270 k-points, 158 bands, k·p interpolation between the k-points): 2.7 min on 4 vCPUs (AMD EPYC)."]}}